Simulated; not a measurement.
{"property": "formation energy and charge levels of a defect in a 2D semiconductor or insulator", "host": "monolayer InSe (GaSe type)", "formula": "InSe", "defect": "an adatom of As", "symbol": "As_ad", "series": ["Adatoms on monolayer InSe, with what is put in changing", "Monolayers with As as an adatom, with the host changing"], "method": "Plane-wave PAW DFT in our DFT code, on a free-standing monolayer that repeats only in its plane, with no symmetry and no vibrations. r²SCAN+rVV10 made 111 rough relaxations in a cell of 36 sites at one k-point, from different sites, remade bonds, random moves and net spins, and from the lowest neutral shapes among 120 relaxations in a learned potential. The search had no starts from the learned potential PET-MAD. In 3,051 other cases its starts gave a neutral form over 0.1 eV (4% of a typical gap) below the other first starts' in 1.0%, and such a form of another defect in 2.4%. That test covered only neutral states. r²SCAN+rVV10 relaxed the lowest few at each charge in the main cell of 144 sites at Γ, and HSE06, which has no dispersion here, relaxed the lowest few of those, and each charge's shape at the next. r²SCAN+rVV10 also tried HSE06's lowest. rev-vdW-DF2 relaxed only r²SCAN+rVV10's lowest, or failing that HSE06's. Each of these three functionals has its own lattice, which is held. Forces were brought under 0.025 eV/Å. The charges from −2 to +2 were tried. The screened hybrid is a single point on HSE06's structure. It is r²SCAN with a share of exact exchange that follows the sheet's calculated screening, from 14% at short range to 100% at long range. Spin–orbit coupling is only in the values that name it, which are single points with any moment along the normal. Each listed charge's lowest state in the main cell was tested by our DFT code's search for lower electronic states. A charged cell is corrected to a lone defect by our own form of the dielectric-slab correction (after Komsa and others, Phys. Rev. X 4, 031044), with r²SCAN+rVV10's static polarisabilities and the far atoms' potentials.", "lab_check_and_known_error": "This kind missed its lab check for levels, sites and ionisation energies, and passed it for the type of doping. The levels were measured by tunnelling in Mo and W dichalcogenides on substrates, while these sheets are free, and are themselves uncertain by 0.1 to 0.35 eV. With spin–orbit shifts added, HSE06's one-electron levels missed 21 measured depths by 0.30 eV on average (14% of the gap, against a mark of 10%), mostly by being shallower, and ordered 87% of clearly different pairs rightly. Its charge transition levels missed 12 by 0.29 eV (15%), the screened hybrid's by 0.27 (14%), and both ordered only 55% rightly. HSE06 had the measured type of doping in 24 of 26 cases, and the site, shape or spin in 10 of 14, some of them measured on thicker crystals, and two hosts' ionisation energies missed by 3% on average. Before doubtful measurements were set aside those were 25 of 29, 10 of 15 and, for three hosts, 6%. No formation energy was checked against a measurement. In r²SCAN+rVV10, and mostly in Mo and W dichalcogenides, a cell about twice as large moved formation energies and levels by 0.02 eV on average (under 1% of the mean energy or gap), though a shallow carrier's can move by 0.2. In that functional VASP repeated 49 formation energies to 0.02 eV on average (0.7% of their mean size), and 99 levels to under 0.01 eV (0.3% of the gap). In 59 cases from across this kind, a search with three times the starts found an HSE06 state that was over 0.1 eV lower (4% of a typical gap) at 10 of 195 charges, by up to 0.85 eV, though at none in a Mo or W dichalcogenide.", "definitions": "A defect counts as named while its guests stay near their sites and no other atom leaves its own by most of a bond. Other defects of the same atoms, such as swaps, weren't searched in full. Charge transition levels are thermodynamic, between the lowest shapes and spins found at each charge, and include the weakly screened energy of charging a sheet in vacuum. Of the band gaps, only the screened hybrid's and G₀W₀'s have that energy too, so a level just beyond another method's edge (a negative depth) can be inside a free sheet's gap. The screened hybrid's depths can be a few tenths of an eV too large, as its gap is mostly wider than G₀W₀'s and lacks spin–orbit coupling. A substrate or a dielectric would narrow the gap, and make donors and acceptors shallower. A carrier spreads over the cell if its mean weight on the outer half of the atoms is over 60% of that on all. A charge that is only such a carrier isn't counted, and a method that doesn't hold a charge has no value for its levels. A defect that is positive at mid-gap acts as a donor, and one that is negative as an acceptor, while a neutral one may still be a deep trap. There two charges are given where a level lies within 0.1 eV, and a neutral defect's spread carrier counts as given up. The screening length is 2π times the in-plane polarisability. One-electron levels are Kohn–Sham eigenvalues above that method's valence band, aligned by the far atoms with no charge correction. They're among the ten bands on either side of the last filled one, less those that spread over the cell. Without spin or spin–orbit coupling each holds two electrons. HSE06's solid reservoirs have r²SCAN+rVV10's cells, which are scaled to its own minimum unless they hold layers, chains or molecules. In a limit that is rich in one of the host's elements, the monolayer sets the other's, and no further compound is considered. A method in which the monolayer is unstable against its elements has no such limits. Heights count from the bent sheet, and nearest atoms are in Å from the defect's middle, with z along the normal. Moments are Hirshfeld's. A small v is a vacancy.", "notes": ["In HSE06 and r²SCAN+rVV10 neutral As_ad is metastable, since the same atoms are lower as another defect, which is described at the end. No barrier between them was calculated, and no other neutral value is of that form.", "In r²SCAN+rVV10 the level to the charge -2 lies well inside the conduction band, and isn't listed.", "In the screened hybrid the charge +2 isn't listed as stable, since it's the lowest only at Fermi levels where the perfect sheet itself traps carriers, or within 0.05 eV of those."], "host_values": {"lattice_constants_Å": {"HSE06": [4.039], "r²SCAN+rVV10": [4.007], "rev-vdW-DF2": [4.049]}, "bonds_in_HSE06_Å": {"In–Se": [2.65], "In–In": [2.8]}, "band_gap_eV": {"HSE06": 2.27, "screened hybrid": 3.18, "r²SCAN+rVV10": 2.07, "rev-vdW-DF2": 1.46, "r²SCAN+rVV10 with spin–orbit coupling": 2.05, "G₀W₀ from r²SCAN, on HSE06's structure": 3.02}, "valence_band_from_the_vacuum_eV": {"HSE06": -6.43, "screened hybrid": -6.95, "r²SCAN+rVV10": -6.27, "rev-vdW-DF2": -6.16, "r²SCAN+rVV10 with spin–orbit coupling": -6.24}, "static_screening_length_in_r²SCAN+rVV10_Å": 40.1, "carriers_trapped_by_the_perfect_sheet": {"about": "In the same cells and methods, the sheet with no defect was searched for a pair of holes or of electrons that traps itself, from joined atoms and broken bonds, and in HSE06 for a single carrier, from a few distortions. A positive depth means that they are lower trapped than in the band, and a negative one that the state is metastable. No barrier to trapping was calculated, and none of this was checked against a measurement.", "states": [{"carriers": "a hole", "structure_in_HSE06": "No bond is made or broken. The largest moment is 0.09 μB, on Se.", "transition": "(+1/0)", "above_the_valence_band_eV": {"HSE06": -0.24, "screened hybrid": 0.2}}, {"carriers": "two holes", "structure_in_HSE06": "One In lies 1.09 Å outwards from a site of In, with 3 Se at 2.52 Å. One In lies 1.09 Å outwards from a site of In, with 3 Se at 2.52 Å. Those two sites are 2.80 Å apart, one above the other.", "transition": "(+2/0)", "above_the_valence_band_eV": {"HSE06": -0.41, "screened hybrid": -0.05, "r²SCAN+rVV10": -0.74}}]}, "formation_energy_eV_per_formula_unit": {"HSE06": -1.29, "r²SCAN+rVV10": -1.2, "rev-vdW-DF2": -0.89}}, "formation_energy_when_neutral_eV": {"caution": "Some of these results are doubtful; see the notes after them.", "from solid As (R-3m)": {"HSE06": 2.25, "r²SCAN+rVV10": 2.39, "rev-vdW-DF2": 2.23}, "notes_on_the_results": {"caution": ["At the charge 0 the same atoms were 0.3 eV lower as another defect, in HSE06, which isn't counted."]}}, "energy_released_as_the_free_neutral_atom_joins_the_sheet_eV": {"HSE06": 0.49, "r²SCAN+rVV10": 0.68, "rev-vdW-DF2": 0.96}, "charge_with_the_Fermi_level_at_mid_gap": {"HSE06": "0", "screened hybrid": "0", "r²SCAN+rVV10": "0", "rev-vdW-DF2": "0"}, "charges_stable_within_the_gap": {"HSE06": [1, 0, -1], "screened hybrid": [1, 0, -1]}, "charge_transition_levels": [{"transition": "(+2/+1)", "from_the_vacuum_eV": {"HSE06": -6.76, "screened hybrid": -6.91, "r²SCAN+rVV10": -6.78, "rev-vdW-DF2": -6.57, "r²SCAN+rVV10 with spin–orbit coupling": -6.77}, "above_the_valence_band_eV": {"HSE06": -0.33, "screened hybrid": 0.03, "r²SCAN+rVV10": -0.51, "rev-vdW-DF2": -0.41, "r²SCAN+rVV10 with spin–orbit coupling": -0.53}, "below_the_conduction_band_eV": {"HSE06": 2.59, "screened hybrid": 3.15, "r²SCAN+rVV10": 2.58, "rev-vdW-DF2": 1.87, "r²SCAN+rVV10 with spin–orbit coupling": 2.58}, "notes_on_the_results": {"caution": ["In HSE06 and the screened hybrid the perfect sheet's own level for trapped holes is deeper than this one or within 0.2 eV of it, so in this step the defect holds them little better, if at all."]}}, {"transition": "(+1/0)", "caution": "Some of these results are doubtful; see the notes after them.", "from_the_vacuum_eV": {"HSE06": -5.62, "screened hybrid": -5.7, "r²SCAN+rVV10": -5.62, "rev-vdW-DF2": -5.8, "r²SCAN+rVV10 with spin–orbit coupling": -5.62}, "above_the_valence_band_eV": {"HSE06": 0.82, "screened hybrid": 1.25, "r²SCAN+rVV10": 0.65, "rev-vdW-DF2": 0.36, "r²SCAN+rVV10 with spin–orbit coupling": 0.62}, "below_the_conduction_band_eV": {"HSE06": 1.45, "screened hybrid": 1.93, "r²SCAN+rVV10": 1.42, "rev-vdW-DF2": 1.1, "r²SCAN+rVV10 with spin–orbit coupling": 1.43}, "notes_on_the_results": {"caution": ["At the charge 0 the same atoms were 0.3 eV lower as another defect, in HSE06, which isn't counted."]}}, {"transition": "(0/-1)", "caution": "Some of these results are doubtful; see the notes after them.", "from_the_vacuum_eV": {"HSE06": -4.99, "screened hybrid": -5.02, "r²SCAN+rVV10": -5.0, "rev-vdW-DF2": -5.14, "r²SCAN+rVV10 with spin–orbit coupling": -4.99}, "above_the_valence_band_eV": {"HSE06": 1.44, "screened hybrid": 1.92, "r²SCAN+rVV10": 1.27, "rev-vdW-DF2": 1.02, "r²SCAN+rVV10 with spin–orbit coupling": 1.25}, "below_the_conduction_band_eV": {"HSE06": 0.83, "screened hybrid": 1.26, "r²SCAN+rVV10": 0.8, "rev-vdW-DF2": 0.45, "r²SCAN+rVV10 with spin–orbit coupling": 0.8}, "notes_on_the_results": {"caution": ["At the charge 0 the same atoms were 0.3 eV lower as another defect, in HSE06, which isn't counted. At the charge -1 the same atoms were 0.3 eV lower as another defect, in r²SCAN+rVV10's rough search, which isn't counted."]}}], "agreement_of_the_methods": "HSE06, r²SCAN+rVV10 and rev-vdW-DF2 agree on the sign of the formation energy from the elements, and span 0.16 eV, or 7% of the largest. HSE06, screened hybrid, r²SCAN+rVV10 and rev-vdW-DF2 agree on its charge at mid-gap. From the vacuum, the 4 functionals' (+2/+1) levels span 0.34 eV, or 15% of HSE06's gap. From the vacuum, the 4 functionals' (+1/0) levels span 0.18 eV, or 8% of HSE06's gap. From the vacuum, the 4 functionals' (0/-1) levels span 0.15 eV, or 7% of HSE06's gap.", "states": [{"charge": 2, "method": "HSE06", "net_spin_μB": 1, "structure": "One As lies 1.48 Å beyond the sheet's outer plane of atoms, bridging two atoms, with 2 Se at 2.42 Å. The sheet bends by 0.2 Å across the cell.", "largest_moments_μB": ["As 0.75"], "Bader_charges_e": ["As +0.58"], "one_electron_levels_in_the_gap_eV": {"HSE06": ["1.64: up, empty, 37% on In, 35% on Se, 28% on As", "1.98: up, empty, 47% on In, 30% on Se, 23% on As", "1.12: down, empty, 63% on As, 21% on Se, 16% on In", "1.80: down, empty, 39% on In, 34% on Se, 27% on As", "2.09: down, empty, 50% on In, 30% on Se, 20% on As"], "r²SCAN+rVV10 with spin–orbit coupling": ["0.72: empty", "1.21: empty", "1.38: empty", "1.58: empty", "1.69: empty"]}, "charge_correction_eV": 2.8, "nearest_atoms": ["As 0.00 0.00 3.98", "Se 0.93 1.55 2.37", "Se -0.88 -1.58 2.37", "In 1.32 -0.76 0.95", "Se -3.05 1.76 2.61", "Se 3.09 -1.78 2.56"]}, {"charge": 1, "method": "HSE06", "net_spin_μB": 2, "structure": "One As lies 2.08 Å beyond the sheet's outer plane of atoms, in line with a site of Se along the normal, with 1 Se at 2.37 Å.", "largest_moments_μB": ["As 1.73", "Se 0.10"], "Bader_charges_e": ["As +0.36"], "one_electron_levels_in_the_gap_eV": {"HSE06": ["1.88 (×2): down, empty, 74% on As, 14% on Se, 12% on In"], "r²SCAN+rVV10 with spin–orbit coupling": ["1.38: empty", "1.53: empty"]}, "charge_correction_eV": 0.73, "nearest_atoms": ["As 0.00 0.00 4.66", "Se -0.01 0.00 2.30", "In 2.23 1.29 1.29", "In -0.01 -2.59 1.29", "In -2.25 1.29 1.29"], "next_states_found": [{"higher_by_eV": {"HSE06": 0.27}, "net_spin_μB": 0, "structure": "One As lies 1.52 Å beyond the sheet's outer plane of atoms, bridging two atoms, with 2 Se at 2.46 Å."}, {"higher_by_eV": {"HSE06": 0.52}, "net_spin_μB": 0, "structure": "One As lies 0.82 Å beyond the sheet's outer plane of atoms, bridging two atoms, with 1 Se at 2.37 Å and 1 In at 2.58 Å. Of the host's atoms, these have drawn apart: In–Se from 2.65 to 4.05 Å."}]}, {"charge": 0, "method": "HSE06", "net_spin_μB": 1, "structure": "One Se lies 0.50 Å outwards and 1.06 Å sideways from a site of Se, with 1 As at 2.36 Å and 2 In at 2.68 Å. From it, that site's other neighbours are 1 In at 3.86 Å. One As lies 1.19 Å outwards and 1.19 Å sideways from a site of Se, with 1 Se at 2.36 Å and 1 In at 2.61 Å. The sheet bends by 0.2 Å across the cell.", "largest_moments_μB": ["As 0.77"], "Bader_charges_e": ["Se -0.61", "As +0.03"], "one_electron_levels_in_the_gap_eV": {"HSE06": ["0.06: up, filled, 46% on Se, 29% on In, 25% on As", "0.24: up, filled, 54% on As, 31% on Se, 15% on In", "0.20: down, filled, 39% on Se, 32% on As, 28% on In", "2.23: down, empty, 59% on As, 22% on Se, 19% on In"], "r²SCAN+rVV10 with spin–orbit coupling": ["0.12: filled", "0.23: filled", "0.39: filled", "1.82: empty"]}, "nearest_atoms": ["Se 0.96 -0.59 3.28", "As -0.96 0.59 3.98", "In -2.08 1.18 1.70", "In 2.22 1.06 1.59", "In 0.17 -2.49 1.58", "Se 2.22 -3.73 2.71", "Se 4.33 -0.09 2.71", "Se -2.12 3.66 2.73", "Se -4.24 -0.03 2.73", "Se 2.04 3.42 2.77", "Se -1.96 -3.52 2.77"], "next_states_found": [{"higher_by_eV": {"HSE06": 0.11}, "net_spin_μB": 1, "structure": "One Se lies 1.15 Å outwards and 1.14 Å sideways from a site of Se, with 1 As at 2.30 Å and 1 In at 2.63 Å. From it, that site's other neighbours are 2 In at 3.90 Å. One As lies 0.70 Å outwards and 1.11 Å sideways from a site of Se, with 1 Se at 2.30 Å and 2 In at 2.72 Å."}, {"higher_by_eV": {"HSE06": 0.71}, "net_spin_μB": 1, "structure": "One As lies 2.14 Å beyond the sheet's outer plane of atoms, leaning from its nearest atom, with 1 Se at 2.36 Å."}]}, {"charge": -1, "method": "HSE06", "net_spin_μB": 0, "structure": "One Se lies 1.28 Å outwards and 1.23 Å sideways from a site of Se, with 1 As at 2.35 Å and 1 In at 2.55 Å. From it, that site's other neighbours are 2 In at 3.97 Å. One As lies 0.62 Å outwards and 1.02 Å sideways from a site of Se, with 1 Se at 2.35 Å and 2 In at 2.62 Å. The sheet bends by 0.3 Å across the cell.", "Bader_charges_e": ["Se -0.59", "As -0.20"], "one_electron_levels_in_the_gap_eV": {"HSE06": ["0.05: filled, 65% on Se, 34% on In", "0.09 (×2): filled, 65% on Se, 34% on In", "0.58: filled, 35% on Se, 33% on As, 32% on In", "0.80: filled, 64% on Se, 21% on In, 15% on As"], "r²SCAN+rVV10 with spin–orbit coupling": ["0.06 (×2): filled", "0.10 (×4): filled", "0.57 (×2): filled", "0.92 (×2): filled"]}, "charge_correction_eV": 0.7, "nearest_atoms": ["Se 0.00 -1.16 4.18", "As 0.00 1.09 3.49", "In -1.94 1.30 1.75", "In 1.94 1.30 1.75", "In 0.00 -2.39 1.95", "Se -2.10 3.81 2.74", "Se 2.10 3.81 2.73", "Se -2.18 -3.69 2.80", "Se 2.18 -3.69 2.80", "Se 4.07 0.05 2.83", "Se -4.07 0.05 2.83"]}], "lowest_neutral_shapes_of_the_search": [{"method": "r²SCAN+rVV10, roughly, in the small cell", "above_the_lowest_eV": 0.0, "net_spin_μB": 1, "structure": "One Se lies 0.53 Å outwards and 1.04 Å sideways from a site of Se, with 1 As at 2.40 Å and 2 In at 2.63 and 2.69 Å. From it, that site's other neighbours are 1 In at 3.84 Å. One As lies 0.92 Å outwards and 1.37 Å sideways from a site of Se, with 1 Se at 2.40 Å and 1 In at 2.57 Å."}, {"method": "r²SCAN+rVV10, roughly, in the small cell", "above_the_lowest_eV": 0.02, "net_spin_μB": 1, "structure": "One Se lies 0.85 Å outwards and 1.25 Å sideways from a site of Se, with 1 As at 2.35 Å and 1 In at 2.60 Å. From it, that site's other neighbours are 2 In at 3.22 and 4.10 Å. One As lies 0.65 Å outwards and 1.13 Å sideways from a site of Se, with 1 Se at 2.35 Å and 2 In at 2.61 and 2.74 Å."}, {"method": "r²SCAN+rVV10, roughly, in the small cell", "above_the_lowest_eV": 0.02, "net_spin_μB": 1, "structure": "One Se lies 0.63 Å outwards and 1.17 Å sideways from a site of Se, with 1 As at 2.40 Å and 2 In at 2.60 and 2.82 Å. From it, that site's other neighbours are 1 In at 4.02 Å. One As lies 0.71 Å outwards and 1.27 Å sideways from a site of Se, with 1 Se at 2.40 Å and 2 In at 2.59 and 2.89 Å."}, {"method": "r²SCAN+rVV10, roughly, in the small cell", "above_the_lowest_eV": 0.13, "net_spin_μB": 1, "structure": "One Se lies 1.32 Å outwards and 1.19 Å sideways from a site of Se, with 1 As at 2.31 Å and 1 In at 2.64 Å. From it, that site's other neighbours are 2 In at 3.99 Å. One As lies 0.71 Å outwards and 1.04 Å sideways from a site of Se, with 1 Se at 2.31 Å and 2 In at 2.73 Å."}], "the_same_neutral_atoms_as_another_defect": {"lower_by_eV": {"HSE06": 0.33, "r²SCAN+rVV10": 0.36}, "method": "HSE06", "net_spin_μB": 1, "structure": "One Se lies 2.00 Å outwards and 0.25 Å sideways from a site of Se, with 1 As at 2.28 Å. From it, that site's other neighbours are 3 In at 3.93 and 4.17 (×2) Å. One As lies 0.26 Å inwards from a site of Se, with 1 Se at 2.28 Å and 3 In at 2.65 (×2) and 2.68 Å."}, "run_times": ["r²SCAN+rVV10 single point in our DFT code (36 atoms): 12 s on 4 vCPUs (AMD EPYC).", "r²SCAN+rVV10 rough relaxations of the search, up to eight in turn, in our DFT code, 21 runs (37 atoms): 145 to 5,984 s each on 4 vCPUs (AMD EPYC 9755).", "relaxations with a learned potential, and not DFT (37 atoms): 8 s on one shared H100.", "r²SCAN+rVV10 single point in our DFT code, 6 runs (144 to 145 atoms): 79 to 357 s each on 16 vCPUs (AMD EPYC, AMD EPYC 9755).", "r²SCAN+rVV10 relaxation in our DFT code, 11 runs (145 atoms): 401 to 1,387 s each on 16 vCPUs (AMD EPYC 9755, Intel Xeon 6975P-C).", "HSE06 single point in our DFT code (144 atoms): 15 s on one H200.", "HSE06 relaxation in our DFT code, 15 runs (145 atoms): 17 to 58 s each on one H100.", "r²SCAN+rVV10 relaxation in our DFT code, in which at least one calculation stopped for want of memory (145 atoms): 2,792 s on 16 vCPUs (AMD EPYC 9755).", "r²SCAN+rVV10 relaxation in our DFT code (145 atoms): 55 s on one H100.", "r²SCAN+rVV10 search for a lower electronic state in our DFT code, 6 runs (145 atoms): 526 to 1,514 s each on 16 vCPUs (AMD EPYC 9755).", "HSE06 search for a lower electronic state in our DFT code, 6 runs (145 atoms): 51 to 93 s each on one H100.", "screened hybrid single point in our DFT code (144 atoms): 53 s on one H200.", "screened hybrid single point with a search for a lower electronic state in our DFT code, 4 runs (145 atoms): 87 to 179 s each on one H100.", "rev-vdW-DF2 single point in our DFT code (144 atoms): 48 s on 16 vCPUs (AMD EPYC).", "rev-vdW-DF2 relaxation with a search for a lower electronic state in our DFT code, 4 runs (145 atoms): 230 to 1,189 s each on 16 vCPUs (AMD EPYC 9755).", "r²SCAN+rVV10 spin–orbit single point in our DFT code (144 atoms): 18 s on one H200.", "r²SCAN+rVV10 spin–orbit single point with a search for a lower electronic state in our DFT code, 4 runs (145 atoms): 19 to 75 s each on one H100."]}